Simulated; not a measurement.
{"formula": "C12H24MnN10O8", "space_group": "P-1", "property": "magnetocrystalline anisotropy and orbital moments", "method": {"name": "r²SCAN with spin–orbit coupling, in the projected form, by second variation", "program": "dft", "known_error": "On insulators with first-row d³ or high-spin d⁵ ions in our tests, it missed the measured anisotropy by up to 0.35 meV per magnetic atom. On eight of those in the DFT code, second variation missed by up to 0.13 meV, which was half of that crystal's measured value, and gave the wrong sign for one with a tiny anisotropy. r²SCAN has no unique form for spins that can tilt. On 60 random magnets with small cells, in the DFT code but with older PAW data and coarser k-meshes, the spin–orbit part in its multicollinear form, which we trust less, differed from the projected form's by a median of 21%, and had the other sign for 6. In the projected form, second variation came within 10% of self-consistent runs for 56 of the 58 of those that had both."}, "notes": ["These values belong to the calculated collinear order, which may well not be the real one, and another order would have others.", "The anisotropy is for 0 K, and includes the dipolar energy.", "The remaining notes are on the crystal's structure and ground state.", "Without a U, the gap in r²SCAN+rVV10 of a compound with moments on an open d shell can be several times too narrow.", "r²SCAN+rVV10 can choose the wrong magnetic order, or give one to a crystal that really has none."], "caution": "Some of these results are doubtful; see the notes after them.", "structure": {"cell": {"a": 7.922, "b": 8.59, "c": 8.565, "alpha": 83.45, "beta": 65.72, "gamma": 71.03}, "sites": [["Mn", "1a", 0, 0, 0], ["C", "2i", 0.0001, 0.1587, 0.3042], ["C", "2i", 0.0415, 0.7785, 0.537], ["C", "2i", 0.0946, 0.2923, 0.4786], ["C", "2i", 0.2109, 0.7896, 0.4004], ["C", "2i", 0.2756, 0.9198, 0.5936], ["C", "2i", 0.3296, 0.8603, 0.4305], ["O", "2i", 0.0919, 0.7443, 0.0487], ["O", "2i", 0.2991, 1.0017, 0.9381], ["O", "2i", 0.3503, 0.5101, 0.8028], ["O", "2i", 0.4153, 0.2464, 0.0001], ["N", "2i", 0.0892, 0.3377, 0.6252], ["N", "2i", 0.1115, 0.912, 0.7247], ["N", "2i", 0.2408, 0.3936, 0.5799], ["N", "2i", 0.2466, 0.3194, 0.3452], ["N", "2i", 0.3341, 0.3829, 0.4129], ["H", "2i", 0.0356, 0.6973, 0.1629], ["H", "2i", 0.1304, 0.1646, 0.1957], ["H", "2i", 0.18, 0.6568, 0.9615], ["H", "2i", 0.249, 0.7437, 0.2737], ["H", "2i", 0.3054, 0.4731, 0.7254], ["H", "2i", 0.3348, 0.0959, 0.9561], ["H", "2i", 0.3642, 0.975, 0.6233], ["H", "2i", 0.3477, 0.286, 0.1215], ["H", "2i", 0.3839, 0.9041, 0.9703], ["H", "2i", 0.4005, 0.3442, 0.9282], ["H", "2i", 0.463, 0.8698, 0.328], ["H", "2i", 0.4606, 0.5491, 0.7256]], "relaxed_in": "r²SCAN+rVV10", "starting_structure": "a measured one from the Crystallography Open Database"}, "values": {"anisotropy_constant_MJ_per_m3": 0.0025, "anisotropy_energy_meV_per_magnetic_atom": 0.0079, "easy_axis": "[−0.73 1 0.46]", "hard_axis": "[1 0.02 0.45]", "direction_is_clear_of_the_known_error": false, "spin_magnetisation_T": 0.12}, "ground_state": {"method": "r²SCAN+rVV10", "program": "dft", "energy_above_hull_meV_per_atom": 184, "magnetic_order": "ferromagnetic", "kind_of_order_is_decided_in_this_method": false}, "notes_on_the_results": {"notes": ["Spin–orbit coupling is added to the collinear state by second variation. In r²SCAN the spin moments within atomic spheres are Mn 4.22 μB. Without spin–orbit coupling, and on a rough k-mesh, the gap is about 1.8 eV.", "The easiest direction comes out as [−0.73 1 0.46]. Spins along [−0.63 −0.47 1] cost 0.0079 meV per magnetic atom more, and along [1 0.02 0.45], the hardest, 0.0225. The barrier between the first two is K = 0.0025 MJ/m³. K is less than semilocal functionals usually miss by in an insulator, so which direction is easier isn't settled.", "In meV per magnetic atom, the energy along [−0.63 −0.47 1] less that along [−0.73 1 0.46] is made of +0.0054 from spin–orbit coupling in second variation and +0.0025 from the dipolar fields between the atoms (without a sample's shape). Half the change in each element's spin–orbit energy is Mn +0.0042, C +0.0001, O −0.0002, N +0.0015, H +0.0000. That splits what two elements cause together equally between them, and would add up to the first part if second order were exact.", "Orbital moments projected on orthogonalised (Löwdin) atomic orbitals are all under 0.002 μB.", "The anisotropy field 2|K|/M would be 0.055 T and the hardness 0.48, but no field, magnetic hardness or energy product is given as a value, since K's sign isn't settled.", "The dipolar part is summed over the spin density of the run without spin–orbit coupling. It leaves out each atom's field on itself, taking an atom to be all the points that lie nearest to it. With touching spheres as the atoms, it would be −0.0039 meV per magnetic atom, in place of +0.0025.", "In its projected form, r²SCAN sees the spin density only along the direction that is being tested, so a tilt of the spins away from that direction has no exchange field.", "The finest k-mesh has 216 points, with a smearing of 0.05 eV. The directions are compared by their free energies at that smearing. The PAW data and the cutoff, of 594 eV, are the defaults of the DFT code.", "The remaining notes are on the crystal's structure and ground state.", "Its volume ends 6% smaller than in the measured structure from which it began. The calculation leaves out thermal and zero-point expansion.", "The magnetic order is undecided, since the lowest states are too close to rank with confidence. The spins lie 7.9 Å or more apart and hardly couple, so they would be paramagnetic at all but the lowest temperatures."]}, "run_times": {"this_property": ["r²SCAN single point (55 atoms, 3×3×3 k-mesh, spin-polarised): 18 s on 8 vCPUs (Intel Xeon).", "NumPy and SciPy, dipolar sum over the spin density: 38 s on 8 vCPUs (Intel Xeon).", "r²SCAN single point with force-theorem magnetic anisotropy, continued from the converged state (55 atoms, 3×3×3 k-mesh, 6×6×6 k-mesh for the non-self-consistent bands, spin-polarised): 3.2 min on 8 vCPUs (Intel Xeon).", "Together these used 33 vCPU-minutes."]}}